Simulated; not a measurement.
{"formula": "AuSbO4", "space_group": "Cc", "property": "refractive index and optical absorption", "method": {"name": "r²SCAN by independent particles, moved to HSE06's gap, without excitons, local fields, phonons or spin–orbit coupling", "program": "dft", "known_error": "In our tests on 54 crystals with direct gaps over 1.2 eV, it missed the refractive index measured below the gap by 3% on average, while Abbe numbers were about a quarter too high, and absorption near the edge was often only half the measured."}, "notes": ["If p, d or f levels of Au and Sb form a band edge, spin–orbit coupling mixes them, which can brighten a weak or forbidden transition, though not one that parity forbids.", "The onsets share the error of HSE06's gap. In our one test on a compound with trivalent Cu, Ag or Au, the mixed-valent AgO, HSE06's gap was a few tenths of an eV narrower than the measured one, though it often overstates other metals' gaps between d levels.", "The remaining notes are on the crystal's structure and ground state.", "With spin–orbit coupling a gap in r²SCAN is usually too narrow, so it needn't be nearer the real one than the gap without."], "caution": "Some of these results are doubtful; see the notes after them.", "structure": {"cell": {"a": 6.79, "b": 8.841, "c": 5.526, "beta": 118.63}, "sites": [["Au", "4a", 0, 0.1133, 0], ["Sb", "4a", 0.022, 0.3668, 0.5155], ["O", "4a", 0.1416, 0.2375, 0.3344], ["O", "4a", 0.192, 0.2169, 0.8453], ["O", "4a", 0.3258, 0.4813, 0.6613], ["O", "4a", 0.4198, 0.0227, 0.2314]], "relaxed_in": "r²SCAN", "starting_structure": "a calculated one from the Alexandria database"}, "values": {"refractive_index_at_long_wavelengths": 2.52, "electronic_permittivity": 6.37, "refractive_index_at_589_nm": 3.17, "refractive_index_at_589_nm_by_polarisation": {"along b": 2.89, "at 22° from c": 3.05, "at 50° from a": 3.53}, "birefringence_at_long_wavelengths": 0.218, "birefringence_at_589_nm": 0.64, "abbe_number": null, "onset_of_direct_absorption_at_1_per_μm_eV": 2.09, "onset_above_band_gap_eV": 0.24, "onset_of_direct_absorption_at_10_per_μm_eV": 2.26, "direct_absorption_at_589_nm_per_μm": 1.5, "efficiency_of_an_ideal_solar_cell_0.5_μm_thick_by_direct_absorption_percent": 19.0}, "ground_state": {"method": "r²SCAN", "program": "dft", "energy_above_hull_meV_per_atom": 78, "magnetic_order": "none"}, "notes_on_the_results": {"notes": ["Every transition is moved up by 0.87 eV, which makes the least direct gap 1.96 eV, as in HSE06. The band gap in HSE06 is 1.85 eV, and without phonons nothing is absorbed between the two.", "The transition across r²SCAN's least direct gap, at Γ, is weak: its Kane energy 2|p|²/m is 0.03 eV, as a mean over polarisations. The first transition at that point whose mean Kane energy is 1 eV or more lies 1.69 eV higher.", "The polarisations' onsets lie close together: their spread, from where one reaches 1 per μm to where all do, is 0.06 eV.", "Up to 9 eV, the mean ε₂, smoothed by 0.1 eV, has peaks of 5.0 at 3.0 eV and 4.9 at 5.8 eV.", "Light of 589 nm lies above the direct gap, so the index there is the real part of a complex one, which we haven't tested and which can change fast with the wavelength. The mean index rises by 0.0615 from 656 to 486 nm, for an Abbe number of 35.5, which doesn't count, since the crystal absorbs at or near those wavelengths.", "Sunlight (AM1.5G) offers 18.3 mA/cm² above the band gap of 1.85 eV, of which a film 500 nm thick on a mirror, with no reflection at its front, absorbs 13.4 by direct transitions. With only the radiative loss of a perfect absorber with that gap, a film's efficiency would be 19.0%.", "Spin–orbit coupling, which is left out, narrows the least direct gap by 0.06 eV, and may move the onsets by as much.", "In hindsight, the test on AgO probably shows no error of HSE06's.", "The remaining notes are on the crystal's structure and ground state.", "Another structure of this formula, one from Alexandria in space group Cmmm, lies 35 meV per atom below the crystal.", "In our tests on compounds of Rh, Ir, Pd, Pt or Au with oxygen or a halogen, so narrow a gap in r²SCAN was typically 45 to 65% narrower than HSE06's, which may itself be too wide."]}, "run_times": {"this_property": ["HSE06 single point with band energies (12 atoms, 105 k-points, bands at 8 k-points): 22 s on 16 vCPUs (AMD EPYC).", "r²SCAN single point with independent-particle optics (12 atoms, 216 k-points, 108-point k-mesh for the optics, 92 bands, k·p interpolation between the k-points): 50 s on 4 vCPUs (AMD EPYC).", "r²SCAN single point with independent-particle optics (12 atoms, 216 k-points, 1 k-point for the optics, 16 empty bands): 26 s on 4 vCPUs (AMD EPYC).", "Together these used 11 vCPU-minutes."]}}